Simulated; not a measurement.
{"formula": "Cu2MgSiTe3S", "space_group": "Cm", "property": "Pockels effect", "method": {"name": "r²SCAN perturbation theory for χ⁽²⁾, the Raman tensors and the Born charges, and r²SCAN+rVV10 finite displacements for the vibrations at Γ, in a clamped cell at 0 K and at low optical frequency", "program": "The DFT code, with our own scripts for combining those by Veithen, Gonze and Ghosez's formula", "known_error": "In our tests on three crystals whose gaps in r²SCAN are under 1.5 eV, CdSe's r was 0.9 times the measured one, GaAs's 1.4 times, and CuCl's had the wrong sign."}, "notes": ["r is in Voigt's notation, with x along a, y along b and z normal to both. Symmetry gives the entries that aren't listed, and all change sign in the inverted crystal.", "Each largest value is over all polarisations of the light and directions of the field. The field's sense, which isn't given, is the one that makes r positive, and its parts' signs follow that.", "A field E changes the refractive index n by −n³rE/2.", "Copper's filled 3d levels lie too high in r²SCAN, which often makes the gap far too narrow, so the electrons' response may be several times too large.", "The electrons' and the ions' parts are given for the six largest entries only.", "The values leave out spin–orbit coupling.", "The remaining notes are on the crystal's structure and ground state.", "r²SCAN+rVV10 puts Cu's and Ag's filled d levels too high, so such a compound's gap is typically 0.6 to 1.1 eV too narrow, and can close."], "structure": {"cell": {"a": 8.384, "b": 8.391, "c": 6.968, "beta": 125.8}, "sites": [["Cu", "4b", 0, 0.225, 0], ["Mg", "2a", 0.4545, 0, 0.4455], ["Si", "2a", 0.0048, 0, 0.4664], ["Te", "2a", 0.6314, 0, 0.2041], ["Te", "4b", 0.1253, 0.2365, 0.7413], ["S", "2a", 0.0916, 0, 0.2256]], "relaxed_in": "r²SCAN+rVV10", "starting_structure": "a calculated one from the Open Quantum Materials Database"}, "values": {"largest_r_pm_per_V": 5.16, "largest_n3r_pm_per_V": 133, "largest_n3r_over_the_permittivity_along_the_field_pm_per_V": 12.4, "of_the_largest_r": {"light_polarised": "at θ = 50° from z and φ = 101° from x", "field": "at θ = 55° from z and φ = 95° from x", "electrons_part_pm_per_V": 4.58, "ions_part_pm_per_V": 0.58, "clamped_permittivity_along_the_field": 10.7, "vibrations_that_give_most": [{"frequency_cm-1": 231, "part_pm_per_V": 0.46, "kinetic_energy": "37% on S, 28% on Mg, 16% on Si and 10% on Te"}, {"frequency_cm-1": 275, "part_pm_per_V": 0.35, "kinetic_energy": "82% on S and 15% on Cu"}, {"frequency_cm-1": 243, "part_pm_per_V": -0.22, "kinetic_energy": "86% on Mg and 14% on Te"}]}, "r_pm_per_V": {"r42": -4.15, "r23": -3.67, "r51": 2.08, "r13": 1.91, "r33": -1.65, "r53": 1.22, "r62": 0.97, "r31": 0.85, "r21": 0.78, "r11": 0.61}, "electrons_parts_pm_per_V": {"r42": -3.55, "r23": -3.81, "r51": 2.06, "r13": 2.37, "r33": -1.43, "r53": 0.77}, "ions_parts_pm_per_V": {"r42": -0.59, "r23": 0.14, "r51": 0.02, "r13": -0.46, "r33": -0.22, "r53": 0.44}, "refractive_indices_for_light_polarised": {"at θ = 89° from z and φ = 180° from x": 2.813, "along b": 2.911, "at θ = 1° from z and φ = 0° from x": 3.014}}, "ground_state": {"method": "r²SCAN+rVV10", "program": "dft", "energy_above_hull_meV_per_atom": 87, "magnetic_order": "none"}, "notes_on_the_results": {"notes": ["The electrons' response keeps r²SCAN's own gap, which is about 1.2 eV on its k-mesh, though a mesh can miss the band edges. The cell is clamped, as above its acoustic resonances, so the part that a piezoelectric strain adds is left out.", "The product n³r is largest for about the same light and field as r.", "The ratio of n³r to the clamped permittivity along the field is largest for about the same light and field as r."]}, "run_times": {"this_property": ["r²SCAN DFPT Raman tensors and χ⁽²⁾ with their ground state (8 atoms, 4×4×4 k-mesh, 448-point k-mesh for the density and further k-points of its own for the field's response): 20 min on 16 vCPUs (AMD EPYC).", "r²SCAN+rVV10 finite-difference Γ-point phonons with their ground state (8 atoms, 120 k-points): 99 s on 16 vCPUs (AMD EPYC).", "r²SCAN DFPT permittivity and Born charges with their ground state (8 atoms, 120 k-points, further k-points of its own for the field's response): 58 s on 16 vCPUs (AMD EPYC).", "Together these used 5.9 vCPU-hours."]}}